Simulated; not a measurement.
{"step": "Al(N(CH3)2)* → Al* + N(CH3)2*", "face": "RuAl(100)", "about": "Part of a network of reactions for the thermal atomic layer deposition of RuAl on itself. The slab was cut from the crystal at rev-vdW-DF2's lattice (a = 2.993 Å), and is 8.8 Å thick, with its lowest 57% of atoms held and Al outermost. In rev-vdW-DF2 it had the lowest surface energy of 8 endings of 5 low-index faces that aren't polar, each in its smallest cell, at chemical potentials midway between those of the film's equilibria with its two neighbouring solids. In rev-vdW-DF2's tests of this slab with Cl, CO and an adatom, a finer k-mesh than the energies' moved an energy of adsorption by up to 0.02 eV (0.9%), a wider cell (where the site was the same) by 0.02 eV (0.9%), and more held layers by 0.02 eV (1.2%), where the percentages are of those energies' mean size.", "method": "Plane-wave PAW DFT in our DFT code. rev-vdW-DF2 made the structures and vibrations, from starts that learned potentials proposed, and r²SCAN+rVV10, optB88-vdW and RPBE are single points on those structures. optB88-vdW is close kin to rev-vdW-DF2, so their agreement shows little, and RPBE has no dispersion, so it binds large fragments too weakly. A star marks what is adsorbed. Each fragment is alone in its cell on a clean face, where a film that grows is crowded and rough. Energies are electronic, with no zero-point energy unless they say so. The slab is Al48Ru36, with its lowest 48 atoms held, in a cell of 1.07 nm² by 25 Å, with a dipole correction. Its k-mesh is 2×2 shifted for structures and 3×3 for energies, which are extrapolated from a Gaussian smearing of 0.2 eV. Each energy had a search for lower electronic states. rev-vdW-DF2's also tested for a magnet, and the other methods have spin only where it found one. Wavenumbers are with the slab held still, so by the reduced mass the stretch of a bond to one of its atoms is too low, by up to about half where that atom is much the lighter. Reactants and products are each at their lowest found, and apart, from runs that aren't among those timed here. Atoms count as bonded within 1.22 times the sum of their covalent radii plus 0.1 Å, and hollows of different stacking aren't told apart.", "search": "The learned potential PET-MAD began 18 scans and 40 guesses with the bonds half made, and refined the lowest, which it also tried at 24 other places. Another learned potential climbed from 32 copies of the lowest tops. DFT tried 4 of the lowest paths, and a lower one may exist. Moves between sites and conformers are taken to be faster than the step. One calculator jumped between all these structures, which is the likely cause of any warning on its trajectory's energy.", "known_errors": ["Against 15 barriers of small molecules on Ru, Rh, Ir and NiAl, derived from measurements (three are those of functionals that match molecular beams, one of them RPBE), the mean absolute error was 0.41 eV (46% of the mean size) in rev-vdW-DF2, 0.50 (55%) in r²SCAN+rVV10, 0.35 (39%) in optB88-vdW and 0.16 (18%) in RPBE. On average rev-vdW-DF2 put the 7 from the gas 0.56 eV (77%) too low, the 5 splittings on the surface 0.29 eV (31%) too low and the 3 recombinations 0.28 eV (22%) too high. In rev-vdW-DF2, 29 differences between them of over 0.2 eV (0.87 on average) were 58% off, and 86% had the right sign. So rev-vdW-DF2 missed our pass mark (0.2 eV and 25%, with differences under 50% off and 85% right in sign). RPBE met it. Trends between faces are barely tested. No measured case had a halogen, a precursor or a large ligand, or was on Mo or a silicide.", "In all 26 whole reactions that were checked against tabulated enthalpies (of metal halides, carbonyls and RuO₄), all four methods put the way from the gaseous precursor to the film too far uphill, by a mean 1.6 to 1.9 eV a molecule (47% to 57% of the mean size). Their spread doesn't show this error, and how it's shared among the steps is unknown.", "A random 162 steps were searched again on PET-MAD alone, about three times as hard and from another seed. In rev-vdW-DF2 its top was over 0.1 eV lower (about 14% of a typical barrier) in 24, and that much higher in 11. Only 10 of the lower ones were converged saddles that lead to the products, and those were at most 0.5 eV lower.", "As a test of the program alone, VASP made r²SCAN+rVV10 single points on the same structures for 1099 steps of smaller fragments without spin. Its barriers differed from our DFT code's by a mean 0.004 eV (0.6% of their mean size), and by at most 0.03."], "outcome": "The top is a saddle that was converged on DFT's forces, with a negative curvature along its mode. DFT relaxations from its two sides gave the structures before and after it. Those could stop at 0.05 eV/Å, so either may be a shelf and no true minimum.", "top_above_the_reactants_eV": {"rev-vdW-DF2": 0.9, "r²SCAN+rVV10": 1.13, "optB88-vdW": 0.83, "RPBE": 0.84, "range": "0.30 eV, 32% of their mean size (0.30 eV without RPBE)"}, "reaction_energy_eV": {"rev-vdW-DF2": 0.43, "r²SCAN+rVV10": 0.58, "optB88-vdW": 0.41, "RPBE": 0.29, "range": "0.29 eV, 68% of their mean size (0.17 eV without RPBE)", "signs": "agree"}, "rates": {"about": "By transition-state theory, at kT/h over the highest in free energy of the top and the two sides, with no tunnelling, diffusion or count of equivalent paths. Where two fragments meet, a constant is per site, and is to be multiplied by both coverages. The adsorbate's atoms vibrate harmonically on a rigid slab, with imaginary modes and those under 50 cm⁻¹ raised to that, which understates the entropy of what is loosely bound.", "°C": [200, 300, 400], "forward": {"rev-vdW-DF2_zero_point_change_to_the_top_eV": -0.06, "rev-vdW-DF2_prefactor_over_the_top_at_300_°C_per_s": "1.6e+13", "log10_rate_constant_per_s": {"rev-vdW-DF2": [4.3, 5.9, 7.0], "r²SCAN+rVV10": [1.7, 3.8, 5.2], "optB88-vdW": [5.0, 6.5, 7.5], "RPBE": [4.9, 6.4, 7.4], "range": [3.3, 2.7, 2.3], "range_without_RPBE": [3.3, 2.7, 2.3]}}, "backward": {"rev-vdW-DF2_zero_point_change_to_the_top_eV": -0.05, "rev-vdW-DF2_prefactor_over_the_top_at_300_°C_per_s": "2.0e+13", "log10_rate_constant_per_s": {"rev-vdW-DF2": [8.7, 9.6, 10.2], "r²SCAN+rVV10": [7.8, 8.8, 9.5], "optB88-vdW": [9.3, 10.0, 10.5], "RPBE": [7.9, 8.9, 9.6], "range": [1.5, 1.2, 1.0], "range_without_RPBE": [1.5, 1.2, 1.0]}}}, "in_rev-vdW-DF2": {"apart": {"Al(N(CH3)2)*": "Al to 4 Al; N to 1 Al", "Al*": "Al to 4 Al", "N(CH3)2*": "N to 2 Al"}, "along_the_path": {"before": {"eV_against_the_top_on_the_structures_mesh": -0.9, "parting_Al1–N6_Å": 2.03, "bonded": "Al to 4 Al; N to 1 Al"}, "top": {"eV_against_the_top_on_the_structures_mesh": 0.0, "parting_Al1–N6_Å": 3.46, "bonded": "Al to 2 Al; N to 1 Al"}, "after": {"eV_against_the_top_on_the_structures_mesh": -0.35, "parting_Al1–N6_Å": 4.82, "bonded": "Al to 4 Al; N to 1 Al"}}, "at_the_top": {"bonds_to_the_slab_Å": {"Al1–Al(s)": [2.6, 2.62], "N6–Al(s)": [1.87]}, "own_bonds_Å": {"C2–N6": 1.44, "N6–C7": 1.45}, "bader_charge_e": -0.91, "bader_charges_e": {"Al1": -0.07, "C2": 0.35, "N6": -1.35, "C7": 0.35}, "work_function_eV": {"clean": 3.36, "with_it": 3.79}, "largest_move_of_a_slab_atom_Å": 0.27, "wavenumbers_cm-1": "80i 63 67 94 158 179 209 222 247 258 287 503 933 1036 1066 1103 1149 1206 1375 1383 1399 1411 1428 1443 2773 2792 2824 2875 2891 2911", "structure_Å": "Al1 0.00 0.00 2.13; C2 -1.86 -3.17 2.88; H3 -2.48 -4.09 3.01; H4 -1.66 -2.76 3.88; H5 -2.51 -2.43 2.36; N6 -0.64 -3.40 2.14; C7 0.33 -4.11 2.94; H8 1.30 -4.15 2.42; H9 0.50 -3.61 3.91; H10 0.02 -5.16 3.16; Al(s) -1.56 0.61 0.11; Al(s) 1.12 -1.13 0.07; Al(s) -0.64 -3.52 0.27"}}, "run_times": ["a search for a fragment's poses with the learned potential PET-MAD (94 atoms): 491 s on 16 vCPUs (AMD EPYC).", "a search for a step's saddles with the learned potential PET-MAD (94 atoms): 1,101 s on 16 vCPUs (AMD EPYC).", "rev-vdW-DF2 search for a saddle and its ends in our DFT code, with the learned potential PET-MAD choosing the steps, 2 runs (94 atoms): 508 to 597 s each on 16 vCPUs (AMD EPYC).", "rev-vdW-DF2 relaxation of a slab in our DFT code (84 atoms): 28 s on 16 vCPUs (AMD EPYC).", "rev-vdW-DF2 single point on a slab in our DFT code, with a search for lower electronic states, 3 runs (84 to 94 atoms): 19 to 268 s each on 16 vCPUs (AMD EPYC).", "r²SCAN+rVV10 single point on a slab in our DFT code, with a search for lower electronic states, 2 runs (84 to 94 atoms): 89 to 139 s each on 16 vCPUs (AMD EPYC).", "optB88-vdW single point on a slab in our DFT code, with a search for lower electronic states, 2 runs (84 to 94 atoms): 42 to 45 s each on 16 vCPUs (AMD EPYC).", "RPBE single point on a slab in our DFT code, with a search for lower electronic states, 2 runs (84 to 94 atoms): 21 to 33 s each on 16 vCPUs (AMD EPYC).", "searches for saddles and their ends with a learned potential, and not DFT (94 atoms): 16 s on one shared H100.", "rev-vdW-DF2 force constants of an adsorbate by finite differences in our DFT code, 2 runs (94 atoms): 461 to 466 s each on 16 vCPUs (AMD EPYC)."]}